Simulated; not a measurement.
{"reaction": "[Ru(H₂O)₆]³⁺ + C₄H₄O₆²⁻ ⇌ [Ru(C₄H₄O₆)(H₂O)₄]⁺ + 2 H₂O", "what": "Binding of C₄H₄O₆²⁻, to give Ru(III) with 1 × L-tartrate, at a net charge of +1", "ligand": {"name": "L-tartrate", "as_a_neutral_molecule": "C₄H₆O₆", "SMILES_without_its_movable_protons,_and_with_its_donors_numbered": "[O-:2]C(=[O:3])[C@H]([O-:1])[C@@H]([O-:6])C([O-:4])=[O:5]"}, "about": "An equilibrium in water at 25 °C and infinite dilution, of the sort that decides what wet etches, cleans and polishes dissolve and keep in solution. A complex here has one central atom, and is given in its lowest form found, with whatever number of bound waters that has. Ions and ligands are crossed to fill series, so many of these species would really precipitate, polymerise or react further, or form too slowly to be seen, and none of that is considered.", "series": ["Binding of C₄H₄O₆²⁻, to give M(III) with 1 × L-tartrate, at a net charge of +1", "Binding of L, with a charge of −2, to give Ru(III) with 1 × L, at a net charge of +1", "Binding of C₄H₄O₆²⁻, to give Ru(III) with n × L-tartrate, at a net charge of +3 − 2n"], "method": {"solvent": "There are two models of the water, both inside a continuum. The fuller one gives each solute 12 explicit outer waters, beyond any that are bound to its centre. The other has no outer waters. The continuum has no hydrogen bonds, and hydrates small or highly charged ions too weakly, so without outer waters a reaction that neutralises charge is often too favourable by many powers of ten.", "structures": "The learned potential OrbMol-v2, with a cheap continuum and corrections from DFT, searched the number of bound waters, the donors, the protons' places, the shape and the conformation. The lowest forms were then relaxed in B3LYP-D4 by PySCF, in C-PCM water with SMD's radii, with def2-SVP on H to F, def2-TZVP on heavier atoms (less the main groups' f functions), and diffuse functions on N, chalcogens and halogens. They were ranked by their free energy in ωB97M-V, the main method, less 8 kJ/mol for each bound water, which is our estimate of its gain from outer waters. The lowest was given outer waters, as were any close second and any likely form with one or two more bound waters, which may last only among outer ones. The lowest of those was then taken, by that method and the potential's vibrations, or by DFT's own where those were in doubt. It's used in every method. The model with no outer waters uses the form from which that cluster was begun, which needn't be its own lowest. Except under its clusters, a species is described below as it is with no outer waters.", "outer_waters": "The learned potential searched about 250 arrangements of the outer waters on that form, and B3LYP-D4 relaxed the whole of the likeliest cluster in which the solute keeps its protons and ligands. Its vibrations are from one-sided differences of DFT's forces, less the potential's estimate of their anharmonic error. A solute X has the chemical potential of X(H₂O)₁₂, less that of (H₂O)₁₂ at a twelfth of the liquid's concentration. One minimum so stands for the liquid's many arrangements. Bound waters may come off as it relaxes, which leaves more than 12 outer ones, and those further ones are subtracted at water's own chemical potential. The solute's conformation isn't searched again among the waters, so it may keep an inner hydrogen bond that they would really open. A free ligand, or an ion with only water's ligands, usually has the mean of two or three independent searches. Any CCSD(T) value with outer waters is ωB97M-V's, plus what CCSD(T) changes in the reaction without them, in which each proton is for this counted as H₃O⁺ less H₂O. There is none if a species has another form among the waters.", "free_energies": "All methods share the terms for nuclear motion: a rigid rotor with B3LYP-D4's unscaled harmonic vibrations, from differences of its forces, with Grimme's free-rotor entropy for modes under about 100 cm⁻¹. Small imaginary wavenumbers, which waters' nearly free turns often give, count as real. The terms include the spin's multiplicity and the symmetry number, which for a complex and its clusters is that of its donors on the nearest ideal polyhedron, halved if it's chiral and its ligand isn't. A linear complex has the whole molecule's, if that is larger. Other forms, conformers and orbital degeneracy aren't counted. Solutes are at 1 mol/L, and water is the pure liquid.", "energies": "Final energies are single points by PySCF, in the def2-TZVPD basis with density fitting, in SMD's continuum of water at 25 °C, with SMD18's radii for Br and I and at least 2 Å for each metal. Elements past Kr have def2's scalar-relativistic core potentials, and there is no other relativity, no spin–orbit coupling and no counterpoise correction. The second continuum is C-PCM, with 1.2 times the van der Waals radii (1.32 Å for H, and at least 2.4 Å for metals) and no surface tensions. The values in a vacuum are on the same structures. There most ions with two or more negative charges don't bind their last electrons, which only the basis holds in. Open shells are unrestricted. Several fillings of the centre's open shell were tried where its levels lie close.", "water": "With outer waters, a water molecule's chemical potential is the step from (H₂O)₁₂ to (H₂O)₁₃, by the means of about 16 searches of each. Without them, it's that of one molecule in the continuum, at 55.34 mol/L.", "properties": "Charges, spins and Wiberg's bond orders are of ωB97M-V's orbitals in SMD, in intrinsic atomic orbitals that are built on the free atoms' Hartree–Fock orbitals. The frontier levels are that calculation's too, where the lowest empty one is often a diffuse state, and the dipole is about the centre of mass.", "tests": "Of 464 species that were searched again with twice the starts, 13 came out over 14 kJ/mol lower with outer waters, which is 2.5 powers of ten in a constant, and 13 as much higher. The largest fall was 25 kJ/mol. Of 925 searches of outer waters on ions that had several, 1 ended over 25 kJ/mol above their middle one, or the lower of two. Such a stray is left out, but wouldn't be noticed in a complex with a ligand, which nearly always has only one. In 189 reactions with no outer waters, ωB97M-V/def2-QZVPPD was 2.9 kJ/mol from the main method on average (4.2% of their free energies' mean size). In 189 reactions with no outer waters, ωB97M-V by Psi4 was 0.9 kJ/mol from the main method on average (1.3% of their free energies' mean size).", "runs": "The runs below include those on rival forms, whose warnings needn't apply to the forms that are used."}, "results": [{"model": "with 12 outer waters", "equation": "[Ru(H₂O)₆]³⁺ + C₄H₄O₆²⁻ ⇌ [Ru(C₄H₄O₆)(H₂O)₄]⁺ + 2 H₂O", "known_error": "Against 553 binding constants that were measured, or follow from measured constants, ωB97M-V's values with 12 outer waters were 2.5 powers of ten off on average (50% of their mean size), with a mean error of +1.8. The other methods' average misses were: PBE0-D3(BJ) 3.3, r²SCAN-D4 2.9, CCSD(T) 2.5 (on 131). Between like-charged cases that differ only in the ion or the ligand, the 2741 changes were off by 67% of their measured mean size, and 92% of the 1754 of a power of ten or more had the right sign. Within one oxidation state, the 2708 changes were off by 67% of their measured mean size, and 92% of the 1736 of a power of ten or more had the right sign. The check of ωB97M-V, whose marks were 2 powers of ten, 50% and 85%, was missed. For the 80 with a ligand that we class, like this one, as binding by three or more donors, the mean error was +6.2, with a standard deviation of 4.0. For the 22 with this case's charges, the mean error was +1.6, with a standard deviation of 1.7. For the 13 with this ligand, the mean error was +1.7, with a standard deviation of 2.1. Too few have this ion to give an error for those.", "scatter": "Independent searches of one solute's outer waters scatter by about 6 kJ/mol, which here is a standard deviation of about 1.3 in the value.", "log₁₀ K of binding": {"ωB97M-V": 11.4, "PBE0-D3(BJ)": 12.8, "r²SCAN-D4": 13.7}, "agreement": "The 3 methods agree in sign, and span 2.3, or 20% of ωB97M-V's value. They share the structures and the model of the water, whose errors aren't in that spread."}, {"model": "with no outer waters", "equation": "[Ru(H₂O)₆]³⁺ + C₄H₄O₆²⁻ ⇌ [Ru(C₄H₄O₆)(H₂O)₄]⁺ + 2 H₂O", "known_error": "Against 553 binding constants that were measured, or follow from measured constants, ωB97M-V's values with no outer waters were 9.3 powers of ten off on average (185% of their mean size), with a mean error of +9.3. The other methods' average misses were: PBE0-D3(BJ) 10.0, r²SCAN-D4 10.1, LC-ωPBE-D3(BJ) 10.4, CCSD(T) 9.1 (on 188). Between like-charged cases that differ only in the ion or the ligand, the 2741 changes were off by 121% of their measured mean size, and 93% of the 1754 of a power of ten or more had the right sign. Within one oxidation state, the 2708 changes were off by 120% of their measured mean size, and 93% of the 1736 of a power of ten or more had the right sign. The check of ωB97M-V, whose marks were 2 powers of ten, 50% and 85%, was missed. For the 80 with a ligand that we class, like this one, as binding by three or more donors, the mean error was +16.8, with a standard deviation of 9.9. For the 22 with this case's charges, the mean error was +14.4, with a standard deviation of 6.3. For the 13 with this ligand, the mean error was +6.7, with a standard deviation of 3.4. Too few have this ion to give an error for those.", "log₁₀ K of binding": {"ωB97M-V": 24.3, "PBE0-D3(BJ)": 25.1, "r²SCAN-D4": 26.4, "LC-ωPBE-D3(BJ)": 23.9}, "agreement": "The 4 methods agree in sign, and span 2.5, or 10% of ωB97M-V's value. They share the structures and the model of the water, whose errors aren't in that spread.", "in_another_continuum": {"ωB97M-V in C-PCM": 38.8}}], "free_energy's_parts_kJ_per_mol": {"ωB97M-V energy in a vacuum": -2416.6, "ωB97M-V SMD solvation": 2298.6, "B3LYP-D4 nuclear motion, with spin and symmetry": -20.5, "total with no outer waters": -138.5, "ωB97M-V change to the model with outer waters": 73.4, "total with 12 outer waters": -65.2}, "species": [{"species": "[Ru(H₂O)₆]³⁺", "spin": "doublet", "spins_tried": ["doublet"], "ωB97M-V_⟨S²⟩": 0.752, "coordination_number": 6, "shape": "octahedral", "bonds_to_the_centre": [{"donor": "H₂O", "B3LYP-D4_lengths_Å": [2.025, 2.026, 2.033, 2.034, 2.084, 2.084], "ωB97M-V_bond_orders": [0.41, 0.41, 0.41, 0.41, 0.35, 0.35]}], "ωB97M-V_charges_e": {"Ru": 1.47, "H₂O, on average": 0.26}, "ωB97M-V_spin_on_the_centre": 0.92, "most_positive_proton": {"on": "O", "ωB97M-V_charge_e": 0.459, "B3LYP-D4_bond_length_Å": 0.975}, "ωB97M-V_levels_eV": {"highest filled": -10.667, "lowest empty": -1.834}, "ωB97M-V_dipole_D": 0.03, "ωB97M-V_SMD_solvation_energy_kJ_per_mol": -1990.6, "B3LYP-D4_zero_point_energy_kJ_per_mol": 409.2, "symmetry_number": 24, "searched": {"relaxations by the learned potential": 396, "constitutions ranked by DFT": 6, "forms that DFT began to relax": 10}, "its_clusters_with_outer_waters": [{"hydrogen_bonds_given_to_the_outer_waters": 12, "hydrogen_bonds_taken_from_them": 2, "ωB97M-V_charge_on_them_e": 0.99, "B3LYP-D4_bonds_to_the_centre_Å": {"H₂O": [2.018, 2.02, 2.039, 2.05, 2.105, 2.11]}, "ωB97M-V_chemical_potential_less_that_with_no_outer_waters_kJ_per_mol": -108.7}, {"hydrogen_bonds_given_to_the_outer_waters": 12, "hydrogen_bonds_taken_from_them": 2, "ωB97M-V_charge_on_them_e": 0.98, "B3LYP-D4_bonds_to_the_centre_Å": {"H₂O": [2.026, 2.027, 2.041, 2.057, 2.096, 2.103]}, "ωB97M-V_chemical_potential_less_that_with_no_outer_waters_kJ_per_mol": -104.3}, {"hydrogen_bonds_given_to_the_outer_waters": 12, "hydrogen_bonds_taken_from_them": 2, "ωB97M-V_charge_on_them_e": 1.02, "B3LYP-D4_bonds_to_the_centre_Å": {"H₂O": [2.021, 2.027, 2.031, 2.058, 2.094, 2.121]}, "ωB97M-V_chemical_potential_less_that_with_no_outer_waters_kJ_per_mol": -104.6}]}, {"species": "C₄H₄O₆²⁻", "spin": "singlet", "the_ligands'_movable_protons_are_on": {"alcohol O": 2}, "most_positive_proton": {"on": "O", "ωB97M-V_charge_e": 0.388, "B3LYP-D4_bond_length_Å": 0.979}, "ωB97M-V_most_negative_donor's_charge_e": -0.76, "ωB97M-V_levels_eV": {"highest filled": -9.441, "lowest empty": 1.04}, "ωB97M-V_dipole_D": 1.06, "ωB97M-V_SMD_solvation_energy_kJ_per_mol": -818.2, "B3LYP-D4_zero_point_energy_kJ_per_mol": 233.3, "symmetry_number": 2, "searched": {"relaxations by the learned potential": 220, "constitutions ranked by DFT": 2, "forms that DFT began to relax": 2}, "its_clusters_with_outer_waters": [{"hydrogen_bonds_given_to_the_outer_waters": 0, "hydrogen_bonds_taken_from_them": 10, "ωB97M-V_charge_on_them_e": -0.6, "ωB97M-V_chemical_potential_less_that_with_no_outer_waters_kJ_per_mol": -13.2}, {"hydrogen_bonds_given_to_the_outer_waters": 0, "hydrogen_bonds_taken_from_them": 9, "ωB97M-V_charge_on_them_e": -0.59, "ωB97M-V_chemical_potential_less_that_with_no_outer_waters_kJ_per_mol": -13.2}, {"hydrogen_bonds_given_to_the_outer_waters": 0, "hydrogen_bonds_taken_from_them": 9, "ωB97M-V_charge_on_them_e": -0.6, "ωB97M-V_chemical_potential_less_that_with_no_outer_waters_kJ_per_mol": -10.6}]}, {"species": "[Ru(C₄H₄O₆)(H₂O)₄]⁺", "spin": "doublet", "spins_tried": ["doublet"], "ωB97M-V_⟨S²⟩": 0.753, "coordination_number": 6, "shape": "octahedral", "opposite_each_other": ["H₂O and H₂O", "H₂O and alcohol O of C₄H₄O₆", "H₂O and carboxyl O of C₄H₄O₆"], "bonds_to_the_centre": [{"donor": "alcohol O of C₄H₄O₆", "B3LYP-D4_lengths_Å": [1.917], "ωB97M-V_bond_orders": [0.75]}, {"donor": "carboxyl O of C₄H₄O₆", "B3LYP-D4_lengths_Å": [2.042], "ωB97M-V_bond_orders": [0.42]}, {"donor": "H₂O", "B3LYP-D4_lengths_Å": [2.062, 2.075, 2.123, 2.138], "ωB97M-V_bond_orders": [0.38, 0.34, 0.28, 0.28]}], "ωB97M-V_charges_e": {"Ru": 1.33, "C₄H₄O₆": -1.08, "H₂O, on average": 0.19}, "ωB97M-V_spin_on_the_centre": 0.85, "the_ligands'_movable_protons_are_on": {"alcohol O": 1, "carboxyl O": 1}, "most_positive_proton": {"on": "O", "ωB97M-V_charge_e": 0.448, "B3LYP-D4_bond_length_Å": 0.973}, "ωB97M-V_levels_eV": {"highest filled": -9.206, "lowest empty": -0.66}, "ωB97M-V_dipole_D": 17.61, "ωB97M-V_SMD_solvation_energy_kJ_per_mol": -448.6, "B3LYP-D4_zero_point_energy_kJ_per_mol": 513.9, "symmetry_number": 1, "searched": {"relaxations by the learned potential": 1056, "constitutions ranked by DFT": 119, "forms that DFT began to relax": 25}, "other_forms": [{"form": "[Ru(C₄H₄O₆)(H₂O)₄]⁺", "spin": "doublet", "shape": "octahedral", "donors": {"alcohol O of C₄H₄O₆": 1, "carboxyl O of C₄H₄O₆": 1, "H₂O": 4}, "the_ligands'_movable_protons_are_on": {"carboxyl O": 1, "alcohol O": 1}, "free_energy_above_it_with_no_outer_waters_kJ_per_mol": {"ωB97M-V": 3.6, "PBE0-D3(BJ)": 0.2, "r²SCAN-D4": -0.3, "LC-ωPBE-D3(BJ)": 3.0}}, {"form": "[Ru(C₄H₅O₆)(OH)(H₂O)₄]⁺", "spin": "doublet", "shape": "octahedral", "donors": {"carboxyl O of C₄H₅O₆": 1, "OH": 1, "H₂O": 4}, "the_ligands'_movable_protons_are_on": {"alcohol O": 2, "carboxyl O": 1}, "free_energy_above_it_with_no_outer_waters_kJ_per_mol": {"ωB97M-V": 17.0, "PBE0-D3(BJ)": 17.1, "r²SCAN-D4": 16.8, "LC-ωPBE-D3(BJ)": 21.9}}], "B3LYP-D4_harmonic_wavenumbers_cm⁻¹": "41 53 66 103 123 131 141 147 157 165 166 177 188 199 202 240 258 276 313 328 334 366 402 407 408 421 441 456 462 516 520 535 597 605 608 656 688 712 740 756 779 798 843 897 916 1004 1037 1069 1118 1178 1211 1259 1302 1325 1360 1374 1406 1584 1588 1604 1631 1667 1770 3069 3076 3179 3691 3710 3723 3728 3751 3779 3788 3793 3804", "B3LYP-D4_atoms_Å": "Ru 0.000 0.000 0.000; O 0.049 0.768 1.892; C -0.143 2.047 1.943; O -0.190 2.694 2.991; C -0.304 2.738 0.576; O -0.444 1.803 -0.474; C 0.908 3.659 0.330; O 2.098 2.918 0.523; C 0.844 4.240 -1.081; O -0.211 5.034 -1.241; O 1.662 4.013 -1.948; H -1.202 3.377 0.625; H 0.853 4.498 1.043; O 0.525 -1.988 0.527; O -0.149 -0.727 -2.005; O -2.001 -0.457 0.306; O 2.012 0.388 -0.234; H 0.672 -1.124 -2.344; H 2.213 1.339 0.001; H 0.427 -2.238 1.462; H -2.332 -1.259 -0.134; H 2.875 3.495 0.460; H -0.375 -0.027 -2.642; H -0.231 5.390 -2.150; H 2.330 0.247 -1.142; H 0.132 -2.707 0.004; H -2.278 -0.510 1.238", "forms_compared_with_outer_waters": {"about": "Each is from its own search, and as DFT left it. Their free energies are by ωB97M-V and the learned potential's vibrations, and are unsure by about 10 kJ/mol. ", "forms": [{"form": "[Ru(C₄H₄O₆)(H₂O)₄]⁺", "spin": "doublet", "shape": "octahedral", "donors": {"carboxyl O of C₄H₄O₆": 1, "alcohol O of C₄H₄O₆": 1, "H₂O": 4}, "the_ligands'_movable_protons_are_on": {"alcohol O": 1, "carboxyl O": 1}, "free_energy_kJ_per_mol": 0}, {"form": "[Ru(C₄H₅O₆)(OH)(H₂O)₄]⁺", "spin": "doublet", "shape": "octahedral", "donors": {"carboxyl O of C₄H₅O₆": 1, "OH": 1, "H₂O": 4}, "the_ligands'_movable_protons_are_on": {"alcohol O": 2, "carboxyl O": 1}, "free_energy_kJ_per_mol": 27}]}, "its_clusters_with_outer_waters": [{"hydrogen_bonds_given_to_the_outer_waters": 8, "hydrogen_bonds_taken_from_them": 5, "ωB97M-V_charge_on_them_e": 0.45, "B3LYP-D4_bonds_to_the_centre_Å": {"alcohol O of C₄H₄O₆": [1.946], "carboxyl O of C₄H₄O₆": [2.058], "H₂O": [2.057, 2.06, 2.087, 2.135]}, "ωB97M-V_chemical_potential_less_that_with_no_outer_waters_kJ_per_mol": -62.9}], "the_first_cluster's_B3LYP-D4_atoms_Å": "Ru 0.000 0.000 0.000; O 0.110 0.782 1.900; C -0.106 2.054 1.958; O -0.247 2.675 3.020; C -0.178 2.776 0.605; O -0.319 1.864 -0.459; C 1.090 3.640 0.426; O 2.230 2.851 0.713; C 1.136 4.174 -1.004; O 0.058 4.847 -1.337; O 2.083 3.973 -1.750; H -1.042 3.458 0.635; H 1.026 4.502 1.113; O 0.418 -1.973 0.538; O -0.277 -0.624 -2.023; O -2.003 -0.340 0.317; O 2.032 0.290 -0.171; H 0.399 -1.248 -2.413; H 2.280 1.218 0.068; H 0.054 -2.250 1.434; H -2.365 -1.078 -0.232; H 3.038 3.371 0.579; H -0.326 0.170 -2.613; H -0.033 4.919 -2.348; H 2.476 0.039 -1.031; H 0.190 -2.694 -0.104; H -2.272 -0.479 1.272; O -0.337 1.855 -3.188; H 0.630 1.832 -3.406; H -0.362 2.065 -2.223; O 3.159 -0.515 -2.424; H 2.635 -1.327 -2.638; H 4.086 -0.790 -2.367; O -2.652 -0.765 2.852; H -3.585 -0.918 3.066; H -2.306 -0.136 3.542; O 1.384 -2.483 -2.958; H 0.931 -3.169 -2.420; H 1.193 -2.688 -3.906; O -0.454 4.588 -3.862; H 0.251 4.770 -4.503; H -0.484 3.605 -3.780; O -0.266 -3.892 -1.244; H -0.357 -4.805 -0.931; H -1.177 -3.560 -1.414; O 0.932 -2.966 -5.615; H 0.535 -2.193 -6.048; H 0.299 -3.684 -5.777; O -2.445 -2.233 -1.581; H -1.795 -1.643 -2.027; H -3.222 -2.271 -2.159; O 0.930 -0.621 4.123; H 1.888 -0.610 4.266; H 0.766 -0.062 3.327; O -1.501 0.835 4.736; H -1.099 1.567 4.214; H -0.733 0.259 4.912; O 2.358 1.855 -3.644; H 2.700 1.024 -3.245; H 2.490 2.541 -2.963; O -0.547 -2.607 2.909; H -1.388 -2.098 2.918; H 0.056 -2.051 3.454"}], "run_times": ["a search by a learned potential (OrbMol-v2, with a cheap continuum), with single points by B3LYP-D4 in C-PCM water in PySCF, 3 runs (3 to 19 atoms): 18 to 195 s each on 8 vCPUs (AMD EPYC).", "relaxation of the likeliest forms by B3LYP-D4 in C-PCM water, in PySCF, 3 runs (14 to 19 atoms): 79 to 863 s each on 8 vCPUs (AMD EPYC).", "a search by a learned potential (OrbMol-v2, with a cheap continuum), with single points and forces by B3LYP-D4 in C-PCM water in PySCF (19 atoms): 160 s on 8 vCPUs (Intel Xeon).", "relaxation of the likeliest forms by B3LYP-D4 in C-PCM water, in PySCF (3 atoms): 17 s on 4 vCPUs (AMD EPYC).", "vibrations by B3LYP-D4 in C-PCM water, in PySCF (3 atoms): 5 s on 4 vCPUs (AMD EPYC).", "def2-TZVPD single points in PySCF, in four functionals in SMD water, and in ωB97M-V also in C-PCM and a vacuum, 6 runs (3 to 19 atoms): 11 to 653 s each on 4 vCPUs (AMD EPYC, Intel Xeon).", "vibrations by B3LYP-D4 in C-PCM water, in PySCF, 2 runs (14 to 19 atoms): 124 to 388 s each on 16 vCPUs (AMD EPYC, Intel Xeon).", "a search of outer waters by a learned potential (OrbMol-v2, with a cheap continuum), 9 runs (50 to 66 atoms): 809 to 1,539 s each on 32 vCPUs (AMD EPYC).", "relaxation with outer waters by B3LYP-D4 in C-PCM water, in PySCF, 6 runs (50 to 55 atoms): 909 to 1,447 s each on 16 vCPUs (AMD EPYC, Intel Xeon).", "vibrations with outer waters by B3LYP-D4 in C-PCM water, in PySCF, 21 runs (50 to 63 atoms): 1,319 to 3,250 s each on 32 vCPUs (AMD EPYC).", "def2-TZVPD single points in PySCF, in three functionals in SMD water, 6 runs (50 to 55 atoms): 1,059 to 2,246 s each on 16 vCPUs (AMD EPYC, Intel Xeon).", "a search by a learned potential (OrbMol-v2, with a cheap continuum), with single points by B3LYP-D4 in C-PCM water in PySCF, 3 runs (14 to 30 atoms): 129 to 2,625 s each on 16 vCPUs (AMD EPYC).", "relaxation of the likeliest forms by B3LYP-D4 in C-PCM water, in PySCF, 3 runs (30 atoms): 1,286 to 2,022 s each on 16 vCPUs (AMD EPYC).", "a search by a learned potential (OrbMol-v2, with a cheap continuum), with single points and forces by B3LYP-D4 in C-PCM water in PySCF, 2 runs (30 atoms): 1,955 to 2,020 s each on 16 vCPUs (AMD EPYC).", "def2-TZVPD single points in PySCF, in four functionals in SMD water, and in ωB97M-V also in C-PCM and a vacuum, 8 runs (24 to 30 atoms): 817 to 1,712 s each on 8 vCPUs (AMD EPYC, Intel Xeon).", "vibrations by B3LYP-D4 in C-PCM water, in PySCF, 3 runs (27 to 30 atoms): 818 to 924 s each on 32 vCPUs (AMD EPYC).", "relaxation with outer waters by B3LYP-D4 in C-PCM water, in PySCF, 3 runs (63 to 66 atoms): 1,663 to 3,046 s each on 32 vCPUs (AMD EPYC).", "def2-TZVPD single points in PySCF, in three functionals in SMD water, 3 runs (63 to 66 atoms): 1,732 to 3,027 s each on 32 vCPUs (AMD EPYC, Intel Xeon)."]}